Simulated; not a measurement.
{"material": "amorphous Sn₆₄Ga₂₇Mg₉ oxide", "family": "amorphous oxide semiconductors", "design": {"base": "Sn", "second": "Mg", "second_percent": 9, "third": "Ga", "third_percent": 27, "fourth": null, "fourth_percent": 0}, "nominal_atomic_percent": {"Ga": 9.73, "Mg": 3.24, "O": 63.96, "Sn": 23.06}, "method": "One cell of this glass, which learned potentials quenched from the melt and DFT then relaxed. One cell's values scatter about the glass's. Springs kept the hot anions from pairing. So fast a quench leaves more disorder than a real glass has, and the composition may really crystallise or unmix. VASP then calculated the cells in r²SCAN+rVV10 at one k-point, without spin. A cell counts as relaxed if no force is over 0.15 eV/Å. A learned potential proposes how the ions follow a strain or a field, and directions in which it slides are pinned. That can leave one cell's modulus a fifth too high. The moduli are Voigt's averages, an upper bound. Neighbours are counted within 1.32 times the cation's usual distance to its three nearest anions, and their means are over the cations. The mean bond length averages each kind of bond's median. The formation energy is from the elements' crystals and molecules, whose runs had their own cutoff and k-meshes, with no correction. The electrons' responses are plain r²SCAN's. The spectrum is of independent electrons on a finer mesh, with the empty bands raised by HSE06's shift. Tauc's line is fitted where α is 30,000 to 200,000 per cm, and no gap is given where it ends well below the cells' lowest transitions. The index is at 633 nm, from ε∞ in a finite field, with that spectrum's dispersion.", "check_against_measurements": {"summary": "Against measurements on dense films and bulk glasses of oxides and oxynitrides, this method's mean error, and its root-mean-square error in a change, were: density 1% low and 5% (45 cases); Young's modulus 18% low and 21% (29 cases); index 1% high and 3% (34 cases); dielectric constant κ 3% low and 37% (76 cases); Tauc gap 13% low and 23% (31 cases, and 1 with no value). Over amorphous materials of all sorts, they were 1% high and 2% for 50 bond lengths, and 1% high and 13% for 53 coordination numbers. No formation energy or thermal conductivity was compared.", "properties": {"density": {"bar": "met", "least_change_taken_as_resolved": "12%"}, "Young's modulus": {"bar": "missed, with an error in a change of 21% (23% among films), against a bar of 11% and 64% for predicting no change", "least_change_taken_as_resolved": "26%"}, "refractive index": {"bar": "missed, with an error in a change of 4.1% among films, against a bar of 3.5% and 19% for predicting no change", "least_change_taken_as_resolved": "7%"}, "dielectric constant κ": {"bar": "missed, with an error in a change of 37% (45% among films), against a bar of 15% and 90% for predicting no change", "least_change_taken_as_resolved": "57%"}, "mean bond length": {"bar": "missed, with an error in a change of 2.7% among films, against a bar of 2% and 22% for predicting no change", "least_change_taken_as_resolved": "4%"}, "mean coordination number": {"bar": "missed, with an error in a change of 13% (15% among films), against a bar of 10% and 69% for predicting no change", "least_change_taken_as_resolved": "17%"}}}, "atoms_in_the_cell": {"Ga": 10, "Mg": 3, "O": 66, "Sn": 24}, "density_g_per_cm3": 6.106, "youngs_modulus_gpa": 115.625, "mean_coordination": 5.459, "mean_bond_length_angstrom": 2.02, "formation_energy_ev_per_atom": -1.864, "bulk_modulus_gpa": 116.556, "shear_modulus_gpa": 43.316, "failures": [], "structure_from_the_learned_potential": {"cubic_cell_side_angstrom": 10.849, "positions_angstrom": {"Ga": [[4.753, 4.264, 0.83], [2.259, 2.176, 1.103], [8.448, 9.003, 7.865], [4.246, 2.296, 3.544], [4.866, 1.462, 10.246], [8.984, 5.167, 7.378], [7.168, 1.898, 4.643], [0.737, 10.649, 2.654], [5.738, 4.256, 6.236], [7.3, 3.747, 9.833]], "Mg": [[4.159, 1.662, 6.537], [1.865, 5.59, 0.524], [0.33, 7.853, 6.668]], "O": [[5.75, 0.046, 9.349], [5.042, 5.959, 5.79], [4.496, 7.665, 8.354], [7.711, 2.36, 8.66], [10.154, 9.187, 2.979], [1.656, 7.198, 10.041], [7.254, 8.459, 9.453], [10.198, 6.537, 7.823], [3.262, 7.284, 4.516], [10.007, 8.982, 8.948], [2.973, 1.404, 10.392], [1.782, 3.144, 8.285], [8.131, 6.283, 1.088], [2.788, 0.459, 7.266], [9.68, 9.074, 6.345], [0.123, 0.568, 1.138], [2.451, 0.808, 2.316], [5.527, 4.879, 8.095], [4.106, 9.033, 10.779], [3.431, 1.158, 4.784], [10.562, 1.485, 9.557], [7.595, 5.163, 6.024], [5.739, 1.22, 3.615], [1.462, 9.847, 4.417], [8.7, 3.482, 0.29], [1.263, 6.45, 2.297], [10.619, 4.573, 5.619], [5.597, 6.14, 10.555], [5.045, 3.833, 4.287], [10.709, 5.44, 10.655], [6.001, 6.552, 3.534], [2.557, 5.691, 7.352], [6.411, 4.561, 1.829], [4.696, 2.179, 8.448], [6.245, 2.459, 6.197], [0.531, 7.216, 4.827], [8.039, 8.236, 4.117], [9.253, 5.987, 3.275], [8.846, 2.132, 5.907], [4.427, 9.402, 3.18], [1.451, 10.114, 9.694], [4.085, 5.861, 1.849], [5.294, 0.354, 0.948], [1.114, 2.454, 5.293], [10.026, 8.284, 0.546], [8.185, 0.013, 7.713], [6.911, 8.554, 1.546], [5.778, 3.068, 10.63], [8.347, 10.782, 0.042], [5.335, 0.072, 6.495], [2.243, 4.781, 4.354], [1.144, 3.463, 0.589], [8.228, 2.933, 3.537], [7.518, 10.847, 4.725], [1.871, 9.181, 1.858], [7.909, 5.335, 9.008], [10.457, 0.671, 4.107], [0.262, 0.671, 7.184], [7.452, 7.52, 7.189], [3.744, 3.032, 1.912], [10.53, 3.777, 2.846], [9.927, 3.672, 8.186], [2.182, 8.457, 7.295], [3.719, 3.557, 6.52], [3.369, 4.565, 10.401], [5.412, 8.469, 5.619]], "Sn": [[6.63, 9.836, 10.825], [10.498, 7.149, 9.745], [9.224, 9.865, 4.638], [1.67, 1.082, 8.773], [9.454, 1.672, 7.754], [1.763, 8.048, 3.474], [6.877, 7.041, 5.286], [8.42, 4.426, 2.112], [6.336, 6.726, 8.816], [3.69, 4.102, 8.523], [4.15, 5.552, 3.845], [6.449, 1.056, 7.787], [2.822, 8.593, 9.292], [10.094, 2.687, 4.476], [8.901, 7.774, 2.207], [10.492, 3.523, 10.177], [1.757, 4.143, 6.269], [3.722, 7.369, 6.514], [1.64, 0.547, 5.612], [10.223, 10.245, 10.614], [5.465, 10.252, 4.625], [0.321, 5.475, 3.795], [3.654, 10.158, 1.548], [6.115, 6.64, 1.529]]}}, "structure_relaxed_by_dft": {"cubic_cell_side_angstrom": 10.833, "positions_angstrom": {"Ga": [[4.741, 4.263, 0.832], [2.22, 2.165, 1.116], [8.439, 8.988, 7.858], [4.217, 2.282, 3.536], [4.86, 1.459, 10.239], [8.987, 5.159, 7.335], [7.162, 1.897, 4.633], [0.735, 10.649, 2.663], [5.738, 4.248, 6.225], [7.281, 3.762, 9.8]], "Mg": [[4.157, 1.658, 6.533], [1.855, 5.586, 0.511], [0.342, 7.842, 6.651]], "O": [[5.752, 0.034, 9.34], [5.03, 5.953, 5.79], [4.494, 7.646, 8.343], [7.698, 2.358, 8.643], [10.15, 9.182, 2.97], [1.646, 7.184, 10.012], [7.262, 8.443, 9.454], [10.19, 6.537, 7.798], [3.242, 7.268, 4.505], [10.003, 8.987, 8.936], [2.963, 1.373, 10.405], [1.768, 3.138, 8.295], [8.119, 6.278, 1.072], [2.794, 0.458, 7.278], [9.673, 9.053, 6.336], [0.157, 0.605, 1.129], [2.46, 0.817, 2.355], [5.538, 4.854, 8.098], [4.1, 8.991, 10.779], [3.427, 1.132, 4.792], [10.538, 1.473, 9.546], [7.589, 5.15, 5.992], [5.725, 1.213, 3.601], [1.464, 9.823, 4.431], [8.691, 3.479, 0.281], [1.258, 6.445, 2.283], [10.584, 4.571, 5.616], [5.597, 6.125, 10.537], [5.036, 3.821, 4.28], [10.683, 5.434, 10.637], [5.983, 6.543, 3.527], [2.554, 5.692, 7.336], [6.403, 4.556, 1.836], [4.674, 2.172, 8.443], [6.227, 2.446, 6.19], [0.519, 7.21, 4.808], [8.039, 8.215, 4.104], [9.243, 5.971, 3.258], [8.835, 2.124, 5.895], [4.409, 9.382, 3.166], [1.46, 10.093, 9.695], [4.066, 5.871, 1.843], [5.288, 0.354, 0.955], [1.108, 2.443, 5.307], [10.02, 8.275, 0.552], [8.176, 0.011, 7.693], [6.908, 8.549, 1.55], [5.772, 3.066, 10.619], [8.355, 10.762, 0.082], [5.32, 0.059, 6.491], [2.235, 4.766, 4.357], [1.138, 3.472, 0.578], [8.22, 2.943, 3.525], [7.509, 10.821, 4.717], [1.856, 9.184, 1.847], [7.918, 5.352, 8.983], [10.435, 0.679, 4.092], [0.263, 0.662, 7.179], [7.43, 7.517, 7.166], [3.717, 3.04, 1.91], [10.545, 3.757, 2.836], [9.921, 3.663, 8.155], [2.183, 8.463, 7.277], [3.698, 3.546, 6.51], [3.356, 4.569, 10.382], [5.391, 8.46, 5.604]], "Sn": [[6.634, 9.83, 10.821], [10.469, 7.142, 9.727], [9.215, 9.845, 4.633], [1.671, 1.078, 8.778], [9.438, 1.66, 7.741], [1.756, 8.044, 3.459], [6.861, 7.034, 5.269], [8.412, 4.414, 2.094], [6.332, 6.723, 8.799], [3.685, 4.094, 8.512], [4.133, 5.539, 3.838], [6.435, 1.044, 7.777], [2.823, 8.577, 9.279], [10.083, 2.686, 4.466], [8.893, 7.766, 2.195], [10.481, 3.522, 10.143], [1.74, 4.137, 6.272], [3.715, 7.366, 6.499], [1.64, 0.536, 5.628], [10.23, 10.237, 10.607], [5.453, 10.241, 4.61], [0.324, 5.468, 3.781], [3.64, 10.15, 1.537], [6.104, 6.634, 1.527]]}}, "run_times": ["melt and quench on the learned potential PET-MAD-S 1.6 (with VASP's single points, to correct its pressure), 6 runs (100 to 103 atoms): 2,443 to 5,084 s each on 16 vCPUs (AMD EPYC, Intel Xeon).", "r²SCAN+rVV10 relaxation in VASP, 6 runs (100 to 103 atoms): 614 to 2,407 s each on 16 vCPUs (AMD EPYC, Intel Xeon).", "r²SCAN response to a field in VASP, 4 runs (100 to 102 atoms): 1,504 to 3,545 s each on 16 vCPUs (AMD EPYC, Intel Xeon).", "r²SCAN+rVV10 force constants in VASP, 4 runs (100 to 102 atoms): 1,410 to 2,033 s each on 16 vCPUs (AMD EPYC, Intel Xeon).", "r²SCAN+rVV10 elastic constants in VASP, 6 runs (100 to 103 atoms): 2,005 to 3,056 s each on 16 vCPUs (AMD EPYC, Intel Xeon).", "HSE06 levels in VASP, 4 runs (100 to 102 atoms): 253 to 404 s each on 16 vCPUs (AMD EPYC, Intel Xeon).", "r²SCAN optical spectrum in VASP, 4 runs (100 to 102 atoms): 1,091 to 3,000 s each on 16 vCPUs (AMD EPYC, Intel Xeon)."]}